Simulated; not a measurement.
{"subject": "3C-SiC with P on 6.25% of the Si sites (3.0×10²¹ cm⁻³)", "series": ["Dopants on 6.25% of the Si sites of 3C-SiC (3.0×10²¹ cm⁻³)", "P on Si in 3C-SiC"], "host": {"name": "3C-SiC", "space_group": "F-43m", "conventional_vectors_ang": {"a": [4.357, 0.0, 0.0], "b": [0.0, 0.0, 4.357], "c": [0.0, -4.357, 0.0]}, "about": "Its lattice was relaxed beforehand in our DFT code, with r²SCAN.", "conduction_edge_at": "X", "valence_edge_at": "Γ"}, "cell": {"about": "One neutral dopant in a periodic cell with the undoped lattice, so the dopants form an ordered array, all of them substitutional, with no pairs, clusters or compensating defects. It doesn't show whether so much can be dissolved, or how much of it would be active in a real sample. In particular, one neutral dopant can't form a negative DX centre by taking another's electron.", "formula": "Si15C16P", "nearest_dopants_apart_ang": 7.5, "vectors_ang": [[-4.357, 4.357, 4.357], [4.357, -4.357, 4.357], [4.357, 4.357, -4.357]]}, "structure": {"method": "r²SCAN in VASP 6.6.1 (our patched build), on a k-mesh of 4×4×4, shifted off Γ, with our own optimiser. PBEsol first relaxed 6 starts with no symmetry in a cell of 64 atoms: the dopant on its site, with its neighbours moved out or in, with a bond broken in either of two ways, and shaken. r²SCAN then relaxed the lowest few there, each with the symmetry that it nearly had, and the best once more with no symmetry and a bond stretched. The lowest, and up to three others that might be lower at this concentration, were then relaxed in this cell. A form with less symmetry is taken only if it's lower by about 0.03 eV. In r²SCAN, a dopant whose valence differs from the replaced atom's began with a moment, and unless one is given lost it, or was lower without it. A hybrid's own relaxation, which wasn't run, might trap a carrier that this leaves free.", "site": "Si site, beside 4 C", "point_group": "-43m", "keeps_the_site's_symmetry": true, "dopant's_move_ang": 0.0, "bonds_ang": ["C 1.826", "C 1.826", "C 1.826", "C 1.826"], "the_replaced_atom's_bonds_ang": ["C 1.887", "C 1.887", "C 1.887", "C 1.887"], "atoms_near_the_dopant_ang": ["P 0.000 0.000 0.000", "C 1.054 -1.054 -1.054", "C -1.054 -1.054 1.054", "C -1.054 1.054 -1.054", "C 1.054 1.054 1.054", "Si 0.018 -2.180 2.180", "Si 0.018 2.180 -2.180", "Si -2.180 0.018 2.180", "Si 2.180 2.180 -0.018", "Si 2.180 -0.018 2.180", "Si -2.180 2.180 0.018", "Si -0.018 2.180 2.180", "Si -0.018 -2.180 -2.180", "Si 2.180 0.018 -2.180", "Si 2.180 -2.180 0.018", "Si -2.180 -0.018 -2.180", "Si -2.180 -2.180 -0.018", "C 1.096 -3.269 1.096", "C -3.269 -1.096 -1.096", "C 1.096 1.096 -3.269", "C 3.269 1.096 -1.096", "C 3.269 -1.096 1.096", "C 1.096 3.269 -1.096", "C 1.096 -1.096 3.269", "C -3.269 1.096 1.096", "C -1.096 3.269 1.096", "C -1.096 1.096 3.269", "C -1.096 -1.096 -3.269", "C -1.096 -3.269 -1.096"]}, "lattice_strain": {"method": "r²SCAN in VASP 6.6.1 (our patched build): the doped cell's stress, less the undoped cell's and corrected for the plane waves' cutoff and the forces left on its atoms, over the host's stiffness. This is the strain that would free the cell, to first order, averaged over the dopant's orientations. It includes the free carriers' own effect. The bands below are at the undoped lattice, and the gap's further change is the undoped host's under this strain, in r²SCAN.", "known_error": "Against measured lattices, for 17 dopants in Si, Ge, diamond, GaAs, GaSb and two oxides, the median error in the strain over the dopants' density was 0.25 Å³, or 9%, with every sign right, which passed our check. In those oxides, Nb's in SrTiO₃ was 1% too large, and Sn's in In₂O₃ 37% too small. It has no layered host.", "mean_linear_strain_percent": -0.261, "linear_strain_over_the_dopants'_density_ang3": -0.86, "gap's_further_change_eV": -0.005}, "bands": {"method": "Each method is a self-consistent run in VASP 6.6.1 (our patched build) on the structure above, with a Gaussian smearing of 0.08 eV and no spin–orbit coupling. Our own script unfolds its orbitals by projecting them on the host's Bloch states. A doped cell's band edge is where most of the weight of the host's edge state has gone, so the dopant's own states may lie in the gap beyond it. Where the dopant splits degenerate states, an edge or valley is the mean of those that fold onto one k-point of the cell. Changes are from the same cell with no dopant, and an edge's own shift is against the mean potential at the cores of the host's atoms beyond the dopant's neighbours. A share on an atom is that of the weight within all the atoms' spheres. Carriers count as free where over half of their orbital (or 35%, if that gives a whole number of them) lies on the host's few states nearest the edge, or nearly all on its nearest dozen, and the edge itself holds some. Two filled orbitals that share one such state evenly count as one. The plane waves reach 430 eV, with the PAW files C_GW, P_GW and Si_GW. The undoped host's Fermi surface for that many carriers comes from fine k-meshes of its primitive cell, in the same method, at 0 K, and gives the rigid bands' values. The unfolded band's shift and slope at 2 pairs of k-points then give the values with the dopant, and those with the same carriers in a uniform background in its place. Those points lie away from the array's Bragg planes, on HSE06's surface for the nearest of 0.5, 1, 2 or 3 carriers in the cell. An ordered array also slows an orbital just by mixing in the host's states that it folds nearby, as a random alloy wouldn't. So the slope is divided by that which the same mixture of up to 14 of the nearest would have in the rigid bands. The Fermi level and the edges keep the array's repulsion between those states, except among nearly level ones, whose mean is taken. The optical mass is ne²/ε₀ωp², with ωp unscreened, so a measured plasma edge lies lower by about √ε∞. It has no enhancement by phonons. None of these functionals has the carriers' dynamical screening, which narrows a real doped crystal's gap, and only the hybrid has part of their exchange.", "known_error": "The masses missed our check against measured plasma energies: for 10 pairs of host and dopant, HSE06's median error was 32%, and the meta-GGAs' 19 to 34%. In HSE06, Mo in In₂O₃ got no mass, and counts as a miss. P in Ge was within 1%, Sn in In₂O₃ about 10% too light, C in GaAs 45% too heavy, and Nb in SrTiO₃ 65% too light. Two labs' masses for Al in ZnO themselves differ by a factor of 1.8. The rise of the absorption edge, or of the Fermi level over the valence edge, missed our check: for 10 donors in oxides and GaN, HSE06's was always above the measured one, by a median of 0.24 eV, or 82%, and the meta-GGAs' by 0.23 to 0.29 eV. It had the right order in 39 of the 41 pairs of one lab's samples that differ by over 0.05 eV. The gap's narrowing by carriers missed our check: for Si in β-Ga₂O₃ and Zn in GaAs, HSE06 gave only about 12% of that inferred from measurements, and the meta-GGAs about 5%. In our tests on F in ZnO and Al in Si, a cutoff of 620 eV with finer grids moved the meta-GGAs' change of gap, Fermi level and mass by at most 1%. For Al in 54 atoms of Si, a finer k-mesh moved HSE06's by 3%, 1% and under 1%. The array's shape matters. For 147 dopants in two shapes of cell, scaled to one concentration, r²SCAN's change of gap differed by a median of 0.012 eV (28% of it), and for one in ten by over 0.04 eV, or more than its own size. Between two shapes of cell, for 120 donors and acceptors in r²SCAN, the dopant's effect on the Fermi level differed by a median of 0.006 eV (2% of its depth), and for one in ten by over 0.04 eV (9%). Its effect on the mass differed by under 4% of the mass for nine in ten.", "HSE06, a screened hybrid": {"k_mesh": "3×3×3, through Γ", "spin": "It was run without spin.", "outcome": "Each dopant gives 1 free electron to the host's conduction band, or 3.0×10²¹ cm⁻³.", "undoped_gap_eV": 2.223, "gap_change_eV": -0.077, "conduction_edge": {"shift_eV": -0.175, "weight_kept_percent": 99, "on_the_dopant_percent": 7.5}, "valence_edge": {"shift_eV": -0.098, "weight_kept_percent": 98, "on_the_dopant_percent": 1.7}, "free_electrons": {"with_the_dopant": {"fermi_level_above_the_conduction_edge_eV": 0.986, "fermi_level_above_the_valence_edge_eV": 3.132, "optical_mass_in_electron_masses": 0.404, "unscreened_plasma_energy_eV": 3.21}, "undoped_in_a_uniform_background": {"gap_change_eV": -0.108, "fermi_level_above_the_conduction_edge_eV": 1.017, "optical_mass_in_electron_masses": 0.391, "unscreened_plasma_energy_eV": 3.26}, "undoped_with_rigid_bands": {"fermi_level_above_the_conduction_edge_eV": 0.983, "optical_mass_in_electron_masses": 0.402, "unscreened_plasma_energy_eV": 3.22, "states_at_the_fermi_level_per_eV_cm3": 5.4e+21}}, "band_at_the_fermi_surface": {"slope_over_the_undoped_band's": 1.0, "at_each_pair_of_k_points": [0.99, 1.0], "with_only_the_seven_nearest_put_down_to_the_array": 0.99, "with_the_array's_own_slowing": 0.99, "weight_kept_percent": 98, "on_the_dopant_percent": 8.7, "mostly_in_its_shell": "p", "on_the_replaced_atom_when_undoped_percent": 4.7}}, "r²SCAN, a meta-GGA": {"k_mesh": "6×6×6, shifted off Γ", "spin": "It was run without spin.", "outcome": "Each dopant gives 1 free electron to the host's conduction band, or 3.0×10²¹ cm⁻³.", "undoped_gap_eV": 1.72, "gap_change_eV": -0.005, "conduction_edge": {"shift_eV": -0.105, "weight_kept_percent": 99, "on_the_dopant_percent": 7.8}, "valence_edge": {"shift_eV": -0.1, "weight_kept_percent": 98, "on_the_dopant_percent": 1.7}, "free_electrons": {"with_the_dopant": {"fermi_level_above_the_conduction_edge_eV": 0.931, "fermi_level_above_the_valence_edge_eV": 2.646, "optical_mass_in_electron_masses": 0.425, "unscreened_plasma_energy_eV": 3.13}, "undoped_in_a_uniform_background": {"gap_change_eV": -0.027, "fermi_level_above_the_conduction_edge_eV": 0.963, "optical_mass_in_electron_masses": 0.411, "unscreened_plasma_energy_eV": 3.18}, "undoped_with_rigid_bands": {"fermi_level_above_the_conduction_edge_eV": 0.96, "optical_mass_in_electron_masses": 0.412, "unscreened_plasma_energy_eV": 3.18, "states_at_the_fermi_level_per_eV_cm3": 5.6e+21}, "rigid_bands'_change_with_spin_orbit_coupling": {"fermi_level's_depth_eV": 0.0, "optical_mass_percent": 0}}, "band_at_the_fermi_surface": {"slope_over_the_undoped_band's": 0.97, "at_each_pair_of_k_points": [0.96, 0.98], "with_only_the_seven_nearest_put_down_to_the_array": 0.97, "with_the_array's_own_slowing": 0.97, "weight_kept_percent": 98, "on_the_dopant_percent": 9.1, "mostly_in_its_shell": "p", "on_the_replaced_atom_when_undoped_percent": 4.7}}, "TASK, a meta-GGA made for band gaps": {"k_mesh": "6×6×6, shifted off Γ", "spin": "It was run without spin.", "outcome": "Each dopant gives 1 free electron to the host's conduction band, or 3.0×10²¹ cm⁻³.", "undoped_gap_eV": 1.99, "gap_change_eV": -0.063, "conduction_edge": {"shift_eV": -0.165, "weight_kept_percent": 99, "on_the_dopant_percent": 8.1}, "valence_edge": {"shift_eV": -0.103, "weight_kept_percent": 98, "on_the_dopant_percent": 1.8}, "free_electrons": {"with_the_dopant": {"fermi_level_above_the_conduction_edge_eV": 1.005, "fermi_level_above_the_valence_edge_eV": 2.932, "optical_mass_in_electron_masses": 0.394, "unscreened_plasma_energy_eV": 3.25}, "undoped_in_a_uniform_background": {"gap_change_eV": -0.087, "fermi_level_above_the_conduction_edge_eV": 1.04, "optical_mass_in_electron_masses": 0.381, "unscreened_plasma_energy_eV": 3.31}, "undoped_with_rigid_bands": {"fermi_level_above_the_conduction_edge_eV": 1.031, "optical_mass_in_electron_masses": 0.385, "unscreened_plasma_energy_eV": 3.29, "states_at_the_fermi_level_per_eV_cm3": 5.2e+21}}, "band_at_the_fermi_surface": {"slope_over_the_undoped_band's": 0.98, "at_each_pair_of_k_points": [0.97, 0.98], "with_only_the_seven_nearest_put_down_to_the_array": 0.97, "with_the_array's_own_slowing": 0.97, "weight_kept_percent": 98, "on_the_dopant_percent": 9.4, "mostly_in_its_shell": "p", "on_the_replaced_atom_when_undoped_percent": 4.7}}, "LAK, a meta-GGA made for gaps and bonding": {"k_mesh": "6×6×6, shifted off Γ", "spin": "It was run without spin.", "outcome": "Each dopant gives 1 free electron to the host's conduction band, or 3.0×10²¹ cm⁻³.", "undoped_gap_eV": 2.134, "gap_change_eV": -0.072, "conduction_edge": {"shift_eV": -0.171, "weight_kept_percent": 99, "on_the_dopant_percent": 8.4}, "valence_edge": {"shift_eV": -0.099, "weight_kept_percent": 98, "on_the_dopant_percent": 1.7}, "free_electrons": {"with_the_dopant": {"fermi_level_above_the_conduction_edge_eV": 0.916, "fermi_level_above_the_valence_edge_eV": 2.978, "optical_mass_in_electron_masses": 0.428, "unscreened_plasma_energy_eV": 3.12}, "undoped_in_a_uniform_background": {"gap_change_eV": -0.103, "fermi_level_above_the_conduction_edge_eV": 0.952, "optical_mass_in_electron_masses": 0.413, "unscreened_plasma_energy_eV": 3.18}, "undoped_with_rigid_bands": {"fermi_level_above_the_conduction_edge_eV": 0.94, "optical_mass_in_electron_masses": 0.418, "unscreened_plasma_energy_eV": 3.16, "states_at_the_fermi_level_per_eV_cm3": 5.6e+21}}, "band_at_the_fermi_surface": {"slope_over_the_undoped_band's": 0.98, "at_each_pair_of_k_points": [0.97, 0.98], "with_only_the_seven_nearest_put_down_to_the_array": 0.97, "with_the_array's_own_slowing": 0.97, "weight_kept_percent": 98, "on_the_dopant_percent": 9.6, "mostly_in_its_shell": "p", "on_the_replaced_atom_when_undoped_percent": 4.8}}, "agreement": "The methods agree on the number of free carriers. At the undoped lattice the gap narrows in HSE06, TASK and LAK, and changes by no more than 0.01 eV in r²SCAN. Against the rigid bands', the optical mass changes by no more than 8% in HSE06, r²SCAN, TASK and LAK."}, "run_times": ["PBEsol relaxation of a doped cell in VASP, 6 runs (64 atoms): 103 to 420 s each on 8 vCPUs (AMD EPYC).", "r²SCAN relaxation of a doped cell in VASP (64 atoms): 418 s on 16 vCPUs (AMD EPYC).", "r²SCAN relaxation of a doped cell in VASP (64 atoms): 1,355 s on 32 vCPUs (AMD EPYC).", "r²SCAN relaxation of a doped cell in VASP (32 atoms): 361 s on 8 vCPUs (AMD EPYC).", "r²SCAN bands of the doped cell in VASP (32 atoms): 203 s on 8 vCPUs (AMD EPYC).", "r²SCAN stress of the doped cell in VASP (32 atoms): 274 s on 8 vCPUs (AMD EPYC).", "r²SCAN stress of the undoped cell in VASP (32 atoms): 257 s on 8 vCPUs (AMD EPYC).", "r²SCAN bands of the undoped cell in VASP (32 atoms): 164 s on 16 vCPUs (AMD EPYC).", "r²SCAN bands of the undoped cell with carriers in a uniform background in VASP (32 atoms): 321 s on 8 vCPUs (AMD EPYC).", "TASK bands of the doped cell in VASP (32 atoms): 191 s on 8 vCPUs (AMD EPYC).", "TASK bands of the undoped cell in VASP (32 atoms): 177 s on 16 vCPUs (AMD EPYC).", "TASK bands of the undoped cell with carriers in a uniform background in VASP (32 atoms): 172 s on 8 vCPUs (AMD EPYC).", "LAK bands of the doped cell in VASP (32 atoms): 196 s on 8 vCPUs (AMD EPYC).", "LAK bands of the undoped cell in VASP (32 atoms): 144 s on 16 vCPUs (AMD EPYC).", "LAK bands of the undoped cell with carriers in a uniform background in VASP (32 atoms): 347 s on 8 vCPUs (AMD EPYC).", "HSE06 bands of the doped cell in VASP (32 atoms): 584 s on 32 vCPUs (AMD EPYC).", "HSE06 bands of the undoped cell in VASP (32 atoms): 540 s on 32 vCPUs (Intel Xeon).", "HSE06 bands of the undoped cell with carriers in a uniform background in VASP (32 atoms): 483 s on 32 vCPUs (AMD EPYC)."]}